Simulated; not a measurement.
{"formula": "TaF5", "space_group": "Pnma", "property": "band gap", "method": {"name": "HSE06, without phonons or spin–orbit coupling, but for the values that name the coupling", "program": "dft", "known_error": "We have no test on such crystals, and in our tests on other compounds of early transition metals HSE06 was usually wider than the measured gap, mostly an edge of absorption, by 0.4 to 1.0 eV."}, "notes": ["HSE06's band edges were sought on its k-mesh, at points where the ground state's bands lie at or near their edges, and where its own levels pointed to a narrower gap. So a place that symmetry doesn't fix is usually taken from those bands, and is only rough.", "The change that spin–orbit coupling makes to the gap is from HSE06 made self-consistent with it.", "Coordinates of k are in the reciprocal axes of the conventional cell."], "caution": "The crystal's structure or ground state is in some doubt; see the notes after the results.", "structure": {"cell": {"a": 13.38, "b": 5.622, "c": 4.806}, "sites": [["Ta", "4c", 0.0943, 0.25, 0.1776], ["F", "4a", 0, 0, 0], ["F", "4c", 0.1461, 0.25, 0.8172], ["F", "4c", 0.493, 0.25, 0.0552], ["F", "8d", 0.1717, 0.0058, 0.308]], "relaxed_in": "r²SCAN+rVV10", "starting_structure": "a guess, made by putting other elements into another crystal's structure, and relaxing or resizing it with learned potentials"}, "values": {"band_gap_eV": 7.93, "gap_type": "indirect", "valence_top_at": "near k = (0, 0.33, 0.33)", "conduction_bottom_at": "zone-boundary point k = (0.5, 0, 0.5)", "least_direct_gap_eV": 7.97, "least_direct_gap_at": "zone-boundary point k = (0.5, 0, 0.5)", "band_gap_with_spin_orbit_eV": 7.9, "gap_type_with_spin_orbit": "indirect, but nearly direct", "least_direct_gap_with_spin_orbit_eV": 7.93}, "ground_state": {"method": "r²SCAN+rVV10", "program": "dft", "energy_above_hull_meV_per_atom": 16, "band_gap_eV": 6.4, "band_gap_with_spin_orbit_eV": 6.36, "magnetic_order": "none"}, "notes_on_the_results": {"notes": ["The remaining notes are on the crystal's structure and ground state.", "The crystal's relaxation began in space group P2_12_12_1 with 24 atoms in the primitive cell, and ended within 0.03 Å of the higher symmetry of space group Pnma.", "The crystal lies 16 meV per atom above another structure of this formula, a measured one (COD 1528377) in space group C2/m."]}, "run_times": {"this_property": ["HSE06 single point with band energies, 2 runs (24 atoms): 23 s (12 k-points, bands at 2 k-points) and 28 s (18 k-points, bands at 6 k-points) on 16 vCPUs (AMD EPYC).", "HSE06+SOC single point with band energies (24 atoms, 12 k-points, bands at 2 k-points): 2.8 min on 32 vCPUs (AMD EPYC).", "Together these used 1.7 vCPU-hours."]}}